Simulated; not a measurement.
{"formula": "Ba3SnO4", "space_group": "Pmn2_1", "property": "orbital make-up of the electronic states", "method": {"name": "r²SCAN, with Löwdin's projections of the states", "program": "our DFT code", "known_error": "In our tests on 61 crystals, our DFT code and VASP agreed within 0.05 eV on a centre and 1 point on a share nine times in ten, but another choice of orbitals often changes a share by 10 to 60% of itself, and typically moves a centre by 0.1 eV, or by 0.3 for an early metal's d and 0.7 for a metal's p."}, "notes": ["Our DFT code projects the states on free atoms' orbitals, made orthogonal by Löwdin's method, and our own script averages over energy, so counts and shares are approximate.", "A shell's centre is the mean energy of the middle 80% of its filled states, over all its element's atoms, and its marks are the means around their 10% and 90% points. Its count includes its share of the bonds, so a formally empty shell has one too.", "What a shell has below the lowest energy that is counted, as in the 2s bands of N, O and F, is left out, so its count can be short.", "Energies are from the valence-band top, and states are counted down to −12 eV, or −17 for Ba 5p and Sn 5s. A shell may have gaps between its marks, so its centre is a mean and needn't be a level. Weight in a distant band can pull a mark far out, and the centre too.", "The shares of the highest filled and the lowest empty state are means over any states that are degenerate with them. Those within 0.3 eV can differ, since a flatter band nearby can outweigh that state.", "The rest of the states lies in shells that aren't named, such as most elements' outer s, or in no orbital, as between the atoms. Most metals' empty p shells aren't projected on, so their neighbours' counts and shares take in part of that weight.", "The empty d shell of Ba is projected on for the shares, and not for the counts.", "The d shell of Ba is wide enough to take in part of the neighbours' states, so its weight in the filled states can be too high.", "These states are calculated without spin–orbit coupling, which would split Ba 5p and Sn 5p.", "The remaining notes are on the crystal's structure and ground state.", "The gap in r²SCAN is typically 20 to 30% too narrow, by our tests."], "caution": "The crystal's structure or ground state is in some doubt; see the notes after the results.", "structure": {"cell": {"a": 10.451, "b": 5.561, "c": 5.574}, "sites": [["Ba", "2a", 0, 0.2431, 0], ["Ba", "4b", 0.2506, 0.7486, 0.0081], ["Sn", "2a", 0, 0.7514, 0.5087], ["O", "2a", 0, 0.1163, 0.4806], ["O", "2a", 0, 0.7357, 0.8742], ["O", "4b", 0.2491, 0.2394, 0.022]], "relaxed_in": "r²SCAN", "starting_structure": "a calculated one from the Alexandria database"}, "values": {"filled_shells": {"Ba 5p": {"electrons_per_atom": 5.8, "centre_eV": -12.12, "lower_mark_eV": -12.7, "upper_mark_eV": -11.5}, "Sn 5s": {"electrons_per_atom": 1.4, "centre_eV": -5.02, "lower_mark_eV": -6.6, "upper_mark_eV": -0.5}, "Sn 5p": {"electrons_per_atom": 1.5, "centre_eV": -2.77, "lower_mark_eV": -3.7, "upper_mark_eV": -0.4}, "O 2p": {"electrons_per_atom": 5.2, "centre_eV": -2.33, "lower_mark_eV": -3.9, "upper_mark_eV": -1.3}}, "shares_within_0.3_eV_of_the_valence_band_top_percent": {"O 2p": 51, "Sn 5p": 21, "Sn 5s": 16, "Ba 5d": 7, "the rest": 5}, "shares_within_0.3_eV_of_the_conduction_band_bottom_percent": {"Ba 5d": 88, "O 2p": 6, "Sn 5p": 2, "the rest": 3}, "shares_of_the_highest_filled_state_percent": {"O 2p": 51, "Sn 5p": 24, "Sn 5s": 14, "Ba 5d": 7, "the rest": 4}, "shares_of_the_lowest_empty_state_percent": {"Ba 5d": 93, "O 2p": 3, "Sn 5p": 2, "the rest": 2}}, "ground_state": {"method": "r²SCAN", "program": "our DFT code", "energy_above_hull_meV_per_atom": 74, "magnetic_order": "none"}, "notes_on_the_results": {"notes": ["The highest energy at which Ba 5p holds most of the states is −11.62 eV, and the next band begins 4.90 eV above that.", "The remaining notes are on the crystal's structure and ground state.", "The crystal's relaxation moved far from the starting structure."]}, "run_times": {"this_property": ["Our DFT code, r²SCAN single point with density of states, 2 runs (16 atoms, 75 k-points, 600-point k-mesh for the density of states): 45 to 52 s each on 16 vCPUs (AMD EPYC).", "Of these, the runs added for the analysis of the shells (methods run: r²SCAN) used 14 vCPU-minutes.", "Of these, the runs added for the analysis of the band edges (methods run: r²SCAN) used 12 vCPU-minutes.", "A calculation may also rest on runs that weren't added for it."]}}